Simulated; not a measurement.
{"formula": "C9H9N3O6RbS2V", "space_group": "P-1", "property": "Bader charges", "method": {"name": "r²SCAN+rVV10, with Bader's analysis of the density", "program": "our DFT code", "known_error": "In our tests on over 100 crystals, our DFT code's and VASP's mean charges of an element differed by 0.01 e in the median, and by about 0.3 e at most, in perchlorates, where our DFT code's match a calculation with all the electrons."}, "notes": ["Sites are numbered by element in the order of the structure's list, and are given only where an element's atoms differ by 0.05 e or more.", "A Bader charge is not an oxidation state: in a salt it's usually smaller, and in an alloy it also counts how the atoms share the space.", "Our own script averages the atoms' charges, and gives any maximum of the density on a bond between two like atoms of a non-metal or metalloid to those atoms.", "The remaining notes are on the crystal's structure and ground state.", "The gap in r²SCAN+rVV10 is typically 20 to 30% too narrow, by our tests."], "values": {"mean_charges_e": {"Rb": 0.89, "V": 2.13, "C": 0.21, "O": -0.89, "N": -0.46, "H": 0.21, "S": -0.04}, "charges_of_unlike_sites_e": {"C1": 0.35, "C2": -0.12, "C3": 0.63, "C4": 0.01, "C5": 0.02, "C6": 0.28, "C7": 0.01, "C8": 0.71, "C9": 0.01, "O1": -0.9, "O2": -1.24, "O3": -0.5, "O4": -0.54, "O5": -0.95, "O6": -1.21, "N1": -0.8, "N2": -0.9, "N3": 0.31, "H1": 0.08, "H2": 0.12, "H3": 0.14, "H4": 0.09, "H5": 0.07, "H6": 0.58, "H7": 0.63, "H8": 0.08, "H9": 0.12, "S1": 0.15, "S2": -0.24}, "mean_basin_volumes_Å3": {"Rb": 26.3, "V": 7.8, "C": 9.4, "O": 17.4, "N": 11.1, "H": 5.2, "S": 26.1}}, "structure": {"cell": {"a": 7.368, "b": 8.261, "c": 12.437, "alpha": 92.29, "beta": 91.66, "gamma": 107.65}, "sites": [["Rb", "2i", 0.1938, 0.3628, 0.4384], ["V", "2i", 0.3285, 0.1685, 0.2093], ["C", "2i", 0.0984, 0.7848, 0.237], ["C", "2i", 0.1386, 0.537, 0.8179], ["C", "2i", 0.1954, 0.9499, 0.9931], ["C", "2i", 0.2816, 0.0808, 0.8222], ["C", "2i", 0.3074, 0.0878, 0.9343], ["C", "2i", 0.3944, 0.211, 0.7643], ["C", "2i", 0.4361, 0.644, 0.0756], ["C", "2i", 0.4502, 0.2279, 0.9865], ["C", "2i", 0.4643, 0.6511, 0.1854], ["O", "2i", 0.1539, 0.2489, 0.2049], ["O", "2i", 0.217, 0.6985, 0.5538], ["O", "2i", 0.2392, 0.0892, 0.604], ["O", "2i", 0.4716, 0.3235, 0.5998], ["O", "2i", 0.4816, 0.2728, 0.3062], ["O", "2i", 0.4816, 0.2394, 0.0905], ["N", "2i", 0.0874, 0.7936, 0.1332], ["N", "2i", 0.1995, 0.9454, 0.0977], ["N", "2i", 0.3666, 0.2066, 0.6493], ["H", "2i", 0.0312, 0.5474, 0.8736], ["H", "2i", 0.1009, 0.8401, 0.947], ["H", "2i", 0.173, 0.9754, 0.7811], ["H", "2i", 0.2095, 0.6595, 0.7855], ["H", "2i", 0.2443, 0.4882, 0.8562], ["H", "2i", 0.2553, 0.7928, 0.5072], ["H", "2i", 0.3285, 0.7148, 0.6033], ["H", "2i", 0.3262, 0.5396, 0.0351], ["H", "2i", 0.379, 0.5514, 0.2327], ["S", "2i", 0.0267, 0.4, 0.7036], ["S", "2i", 0.2379, 0.9427, 0.3264]], "relaxed_in": "r²SCAN+rVV10", "starting_structure": "a measured one from the Crystallography Open Database"}, "ground_state": {"method": "r²SCAN+rVV10", "program": "our DFT code", "energy_above_hull_meV_per_atom": 316, "magnetic_order": "none"}, "run_times": {"this_property": ["Our DFT code, r²SCAN+rVV10 single point with Bader charges (62 atoms, 60 k-points): 39 s on 16 vCPUs (AMD EPYC)."]}}